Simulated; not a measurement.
{"material": "amorphous SiO₂/largely crystalline HfO₂ with an oxide layer of Be", "family": "dipole layers between amorphous silica and largely crystalline hafnia", "design": {"dopant": "Be", "codopant": null, "share": 50}, "added_cations_1e14_per_cm2": {"Be": 7.26}, "method": "Learned potentials made this structure. NEP89 quenched the two films, and PET-MAD relaxed them, and then, with every mass set to 25 u, melted the middle of the stack at 5000 K, held it at 3200 K for 4.5 ps, cooled it to 1400 K in 9 ps and then to 100 K, and relaxed it. r²SCAN at 500 eV (PAW, Γ point, dipole correction) then relaxed it for up to 12 steps, towards 0.12 eV/Å. Atoms tagged 0 stayed where the potentials put them, and those tagged 2 moved as one body. The undoped stacks' and crystalline oxides' values were calculated beforehand in the DFT code, with the same PAW files. A threshold shift is the vacuum step of a blank, which is the same stack with a layer of HfO₂, less this stack's.", "check_against_measurements": "This method missed its check: for six elements, differences between mean shifts were 0.32 V off, where 0.25 was allowed and predicting no change gives 0.44. That supports a large change's direction, and not its size. The other quantities are unchecked. No measured shift was compared for Be.", "limits": "There is no silicon channel, gate metal or fixed charge, and the layer was put at the interface by hand. The potentials have no explicit long-range electrostatics. PET-MAD's energies favour large dipoles more than r²SCAN's do, so it probably exaggerates differences between layers. The slab's free faces can set its gap. The melt's height is fixed by an assumed volume for each oxide, which the added thickness mostly repeats.", "note": "This is one small glass. Its step scatters from glass to glass by 0.6 to 1.2 V, depending on the layer, so only the mean of many is a prediction. A state's shares are as the DFT code divides it among the atoms, and another division would give other shares.", "zero_of_the_shifts": "The blank only adds HfO₂ to HfO₂, which should shift nothing, yet its vacuum step lies 0.26 ± 0.05 V from that of the stack with no layer, for an unknown cause. So the zero of these shifts is unsure by about that much, and those from the blank were mostly more negative than the measured ones.", "threshold_shift_of_all_cells_V": {"mean": 0.151, "standard_error": 0.078, "cells": 127, "mean_from_the_stack_with_no_layer": 0.411}, "r2SCAN": {"vacuum_step_hafnia_less_silica_eV": -2.237, "slab_gap_eV": 4.18, "highest_filled_state_shares": {"Si": 0.02, "O": 0.95, "Hf": 0.01, "Be": 0.02}, "lowest_empty_state_shares": {"Si": 0.0, "O": 0.39, "Hf": 0.61, "Be": 0.0}, "threshold_shift_V": 0.145, "largest_force_left_eV_per_angstrom": 0.069, "dopants": {"Be": {"effective_coordination_number": 3.23, "oxygen_bond_angstrom": 1.586, "share_of_its_oxygens_on_Si": 0.62, "share_of_its_oxygens_on_Hf": 0.52}}, "Si_O_Si_bridges": 40, "oxygens_on_one_Si": 17, "O_O_bonds": 0}, "structure_from_the_learned_potentials": {"cell_angstrom": [10.5, 10.5, 28.0], "elements": "Si O Si Si Si O O O O Si O O Si O O O O O Si O O Si O O Si Si O Si O Si O O O O Si O O Si O Si O O O Si Si O Si Si Si O Si O O O Si O O O O O O O O Si O O O O O Si O O O Hf Hf Hf Hf Hf Hf O Hf O Hf O O O O O Hf Hf O O O O Hf O O O Hf O O O O O Hf O O O O Hf Hf Hf Hf O O O O O O O O Hf O Hf O O O Hf O O O O Hf O O O O Hf O Hf O O Hf O Be Be Be O O Be O O Be Be Be O O Be O O", "tags": "1111011000111011111000110010011000100100011110010011110001100100001101111212212111112121222112222111121212112122121122111121122111221122222212221111111111111111", "positions_angstrom": [[10.362, 10.228, 15.286], [8.639, 0.619, 15.309], [5.231, 7.41, 13.324], [2.315, 7.335, 9.702], [8.864, 7.868, 6.586], [10.369, 2.364, 12.184], [1.618, 6.256, 10.686], [5.533, 2.681, 6.924], [7.373, 4.471, 6.284], [2.384, 2.802, 9.139], [0.813, 8.564, 17.658], [9.251, 3.986, 10.476], [5.333, 4.585, 11.952], [10.433, 10.126, 8.814], [4.467, 10.139, 10.867], [9.144, 1.414, 10.038], [9.718, 7.113, 10.628], [3.439, 1.835, 9.938], [8.355, 7.402, 9.719], [9.747, 3.645, 5.635], [7.304, 3.575, 8.728], [9.928, 2.061, 6.015], [5.58, 5.904, 12.869], [3.011, 5.159, 14.556], [4.35, 5.27, 9.043], [6.373, 3.944, 7.434], [2.43, 8.721, 10.498], [0.784, 9.171, 7.802], [3.167, 4.187, 8.924], [0.377, 6.591, 11.727], [0.166, 5.238, 12.652], [6.188, 0.344, 5.905], [8.029, 0.079, 7.75], [1.421, 7.861, 8.488], [10.075, 2.614, 10.639], [2.064, 2.247, 7.676], [4.922, 0.519, 8.257], [3.924, 2.448, 13.332], [10.311, 8.581, 6.665], [8.949, 4.845, 6.416], [3.718, 6.763, 9.123], [7.753, 1.22, 12.768], [4.562, 7.41, 14.852], [8.443, 4.591, 9.248], [4.758, 0.884, 9.852], [1.906, 10.106, 7.119], [2.13, 1.106, 6.542], [6.477, 1.881, 12.076], [5.07, 1.144, 6.757], [5.334, 5.141, 7.775], [3.358, 9.282, 11.653], [4.16, 6.083, 16.84], [6.124, 1.491, 10.502], [7.681, 5.926, 9.715], [7.746, 10.481, 6.144], [3.649, 1.097, 5.959], [9.071, 6.394, 5.911], [5.15, 5.022, 10.419], [6.807, 1.317, 16.942], [9.815, 1.931, 7.644], [0.899, 1.515, 5.544], [5.258, 1.138, 18.885], [9.45, 4.824, 7.973], [9.256, 0.728, 8.583], [8.181, 7.773, 8.071], [7.981, 8.925, 5.705], [4.002, 3.79, 12.409], [4.069, 8.034, 12.393], [8.751, 1.072, 5.427], [3.348, 6.393, 15.454], [7.536, 8.506, 10.552], [1.013, 2.842, 9.945], [0.329, 0.57, 16.658], [7.009, 9.161, 22.144], [5.333, 7.79, 17.243], [8.759, 6.577, 21.045], [5.257, 1.325, 21.042], [3.438, 5.008, 18.488], [5.257, 6.574, 21.046], [1.851, 6.328, 18.801], [6.902, 5.019, 18.348], [3.509, 1.201, 16.972], [8.446, 2.556, 16.541], [0.713, 7.766, 12.766], [1.756, 10.456, 22.513], [5.22, 3.83, 18.545], [0.012, 5.168, 20.565], [2.026, 7.112, 16.027], [0.008, 9.164, 22.144], [1.757, 6.575, 21.049], [0.004, 10.417, 20.56], [1.732, 0.807, 18.86], [1.693, 3.728, 18.724], [3.506, 10.412, 20.558], [0.008, 3.911, 22.146], [7.009, 2.438, 20.754], [1.755, 2.762, 22.57], [5.267, 6.434, 18.924], [8.867, 7.49, 17.23], [2.361, 2.009, 13.158], [9.309, 8.901, 15.645], [8.759, 8.012, 22.572], [10.311, 3.096, 17.179], [5.257, 10.454, 22.515], [7.025, 10.403, 18.399], [0.009, 7.694, 20.754], [1.284, 9.318, 15.062], [8.722, 6.278, 18.951], [8.756, 10.454, 22.519], [3.675, 10.365, 18.441], [8.759, 1.326, 21.044], [3.508, 9.161, 22.143], [10.425, 10.194, 18.49], [1.758, 8.015, 22.573], [5.088, 1.423, 12.865], [3.312, 3.721, 16.902], [7.01, 10.411, 20.559], [3.507, 7.687, 20.757], [6.83, 3.8, 16.508], [10.365, 6.11, 17.067], [5.397, 9.126, 18.715], [5.146, 2.555, 16.942], [0.007, 2.445, 20.751], [1.702, 2.349, 17.181], [2.32, 9.927, 12.759], [7.009, 7.688, 20.755], [8.755, 5.203, 22.516], [0.395, 3.549, 13.664], [8.712, 9.012, 18.508], [7.085, 6.585, 16.962], [5.258, 2.762, 22.568], [3.504, 5.16, 20.563], [10.302, 4.677, 18.509], [3.485, 8.904, 17.059], [7.005, 5.162, 20.56], [3.507, 2.438, 20.755], [5.256, 5.203, 22.518], [3.506, 3.91, 22.146], [8.759, 2.762, 22.572], [1.755, 1.327, 21.041], [8.802, 1.011, 18.793], [5.258, 8.013, 22.569], [7.008, 3.909, 22.144], [1.758, 5.204, 22.525], [1.986, 8.662, 16.356], [3.041, 3.798, 15.306], [8.9, 1.421, 13.825], [8.458, 3.77, 18.465], [0.058, 0.554, 13.854], [1.532, 0.731, 13.172], [6.541, 8.348, 13.214], [4.286, 2.811, 14.889], [7.136, 8.695, 11.92], [1.395, 8.821, 13.546], [1.198, 6.983, 17.479], [1.564, 3.131, 15.284], [6.88, 9.169, 16.597], [7.96, 9.75, 15.652], [9.211, 2.95, 14.598], [6.555, 3.527, 12.125]]}, "structure_after_r2SCAN": {"cell_angstrom": [10.5, 10.5, 28.0], "elements": "Si O Si Si Si O O O O Si O O Si O O O O O Si O O Si O O Si Si O Si O Si O O O O Si O O Si O Si O O O Si Si O Si Si Si O Si O O O Si O O O O O O O O Si O O O O O Si O O O Hf Hf Hf Hf Hf Hf O Hf O Hf O O O O O Hf Hf O O O O Hf O O O Hf O O O O O Hf O O O O Hf Hf Hf Hf O O O O O O O O Hf O Hf O O O Hf O O O O Hf O O O O Hf O Hf O O Hf O Be Be Be O O Be O O Be Be Be O O Be O O", "tags": "1111011000111011111000110010011000100100011110010011110001100100001101111212212111112121222112222111121212112122121122111121122111221122222212221111111111111111", "positions_angstrom": [[10.225, 10.414, 15.172], [8.501, 0.82, 15.235], [5.11, 7.578, 13.26], [2.349, 7.406, 9.693], [8.864, 7.868, 6.586], [10.419, 2.466, 12.138], [1.644, 6.421, 10.763], [5.533, 2.681, 6.924], [7.373, 4.471, 6.284], [2.384, 2.802, 9.139], [0.625, 8.771, 17.522], [9.223, 4.009, 10.472], [5.312, 4.721, 11.942], [10.433, 10.126, 8.814], [4.529, 10.216, 10.911], [9.148, 1.424, 10.037], [9.711, 7.224, 10.543], [3.403, 1.822, 9.951], [8.314, 7.438, 9.697], [9.747, 3.645, 5.635], [7.304, 3.575, 8.728], [9.928, 2.061, 6.015], [5.503, 6.076, 12.826], [2.883, 5.359, 14.439], [4.35, 5.27, 9.043], [6.373, 3.944, 7.434], [2.497, 8.87, 10.347], [0.784, 9.171, 7.802], [3.167, 4.187, 8.924], [0.324, 6.772, 11.688], [0.037, 5.433, 12.602], [6.188, 0.344, 5.905], [8.029, 0.079, 7.75], [1.421, 7.861, 8.488], [10.065, 2.651, 10.592], [2.064, 2.247, 7.676], [4.922, 0.519, 8.257], [3.858, 2.6, 13.269], [10.311, 8.581, 6.665], [8.949, 4.845, 6.416], [3.718, 6.763, 9.123], [7.713, 1.348, 12.68], [4.448, 7.6, 14.792], [8.427, 4.616, 9.237], [4.759, 0.934, 9.84], [1.906, 10.106, 7.119], [2.13, 1.106, 6.542], [6.427, 2.032, 12.045], [5.07, 1.144, 6.757], [5.334, 5.141, 7.775], [3.289, 9.435, 11.593], [3.976, 6.303, 16.739], [6.078, 1.649, 10.473], [7.676, 5.948, 9.728], [7.746, 10.481, 6.144], [3.649, 1.097, 5.959], [9.071, 6.394, 5.911], [5.193, 5.077, 10.392], [6.634, 1.554, 16.813], [9.815, 1.931, 7.644], [0.899, 1.515, 5.544], [5.073, 1.374, 18.742], [9.45, 4.824, 7.973], [9.256, 0.728, 8.583], [8.181, 7.773, 8.071], [7.981, 8.925, 5.705], [3.961, 3.937, 12.348], [3.889, 8.158, 12.386], [8.751, 1.072, 5.427], [3.189, 6.6, 15.338], [7.465, 8.54, 10.504], [0.995, 2.886, 9.902], [0.181, 0.779, 16.534], [6.824, 9.393, 21.998], [5.162, 8.019, 17.096], [8.574, 6.809, 20.899], [5.072, 1.557, 20.897], [3.252, 5.23, 18.359], [5.072, 6.806, 20.9], [1.645, 6.55, 18.651], [6.72, 5.253, 18.201], [3.331, 1.422, 16.843], [8.274, 2.788, 16.42], [0.588, 7.973, 12.71], [1.571, 10.688, 22.368], [5.041, 4.075, 18.431], [-0.173, 5.4, 20.42], [1.856, 7.31, 15.895], [-0.176, 9.396, 21.999], [1.572, 6.807, 20.904], [-0.18, 10.65, 20.415], [1.552, 1.039, 18.732], [1.514, 3.952, 18.61], [3.321, 10.645, 20.413], [-0.176, 4.143, 22.001], [6.824, 2.67, 20.609], [1.571, 2.994, 22.424], [5.102, 6.681, 18.789], [8.69, 7.711, 17.077], [2.314, 2.154, 13.099], [9.159, 9.09, 15.484], [8.574, 8.244, 22.426], [10.143, 3.326, 17.053], [5.072, 10.686, 22.37], [6.853, 10.629, 18.244], [-0.176, 7.926, 20.609], [1.162, 9.537, 14.955], [8.552, 6.52, 18.805], [8.571, 10.686, 22.374], [3.495, 10.591, 18.294], [8.574, 1.558, 20.899], [3.324, 9.393, 21.997], [10.248, 10.415, 18.35], [1.573, 8.247, 22.428], [5.051, 1.585, 12.857], [3.134, 3.941, 16.79], [6.825, 10.643, 20.413], [3.322, 7.919, 20.612], [6.652, 4.034, 16.382], [10.18, 6.323, 16.902], [5.227, 9.37, 18.559], [4.979, 2.781, 16.84], [-0.177, 2.678, 20.606], [1.527, 2.571, 17.065], [2.175, 10.127, 12.594], [6.824, 7.92, 20.61], [8.57, 5.436, 22.371], [0.265, 3.749, 13.582], [8.532, 9.248, 18.344], [6.911, 6.813, 16.814], [5.073, 2.994, 22.423], [3.319, 5.393, 20.417], [10.136, 4.911, 18.365], [3.299, 9.118, 16.936], [6.821, 5.394, 20.415], [3.322, 2.67, 20.61], [5.071, 5.435, 22.373], [3.322, 4.142, 22.001], [8.575, 2.994, 22.426], [1.57, 1.559, 20.895], [8.633, 1.246, 18.642], [5.073, 8.245, 22.424], [6.823, 4.142, 21.999], [1.573, 5.437, 22.38], [1.829, 8.863, 16.232], [2.905, 3.997, 15.193], [8.809, 1.577, 13.759], [8.284, 4.011, 18.325], [-0.094, 0.714, 13.741], [1.37, 0.962, 12.992], [6.391, 8.548, 13.139], [4.174, 3.026, 14.819], [6.99, 8.832, 11.826], [1.267, 9.06, 13.433], [1.005, 7.195, 17.323], [1.425, 3.342, 15.172], [6.712, 9.399, 16.441], [7.807, 9.948, 15.494], [9.077, 3.136, 14.487], [6.534, 3.673, 12.168]]}, "run_times": ["melt and quench of 2 cells with the learned potential PET-MAD, 64 runs (160 atoms): 2,552 to 5,423 s each on 4 vCPUs (AMD EPYC, Intel Xeon).", "r²SCAN relaxation, 127 runs (160 atoms): 100 to 763 s each on 16 vCPUs (AMD EPYC, Intel Xeon).", "HSE06 single point, 4 runs (160 atoms): 381 to 795 s each on 16 vCPUs (AMD EPYC, Intel Xeon)."]}